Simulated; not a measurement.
{"formula": "In2BP3O12", "space_group": "P6_3/m", "property": "relaxed structure and ground state", "method": {"name": "HSEsol", "program": "dft", "in_general": "The crystal is relaxed with density functional theory in a plane-wave PAW code, using HSEsol, a hybrid of PBEsol with a quarter of exact exchange at short range, with spin. DFT starts from a learned potential's guess (PET-MAD or PET-OMat) where that lies near the starting structure, and from the starting structure too where the guess goes far. A few collinear magnetic orders are tried wherever a moment survives, and the relaxation keeps the starting symmetry unless such an order lowers it. All this is at 0 K, for perfectly ordered crystals, without zero-point energy, spin–orbit coupling, a Hubbard U or long-range dispersion forces. Here r²SCAN relaxes each crystal first and searches its magnetic orders. HSEsol then relaxes it again on a coarser k-mesh, and its energy is corrected to the usual mesh by the change that r²SCAN shows between the two. In HSE06, where we tested it, that leaves an error of about 2 meV per atom in an insulator, and up to 20 in a metal. Where both functionals give a crystal no moments and a gap of over 0.15 eV, and r²SCAN shows that the coarser mesh displaces its structure, that is corrected in the same way.", "caveats": ["HSEsol keeps HSE06's screening length, which HSE06's authors chose partly by its agreement with 13 solids' measured band gaps, and this crystal may have been among them."]}, "structure": {"cell": {"a": 8.188, "c": 7.752}, "sites": [["In", "4f", "1/3", "2/3", 0.0449], ["B", "2a", 0, 0, 0.25], ["P", "6h", 0.3509, 0.0412, 0.25], ["O", "6h", 0.0579, 0.1866, 0.25], ["O", "6h", 0.1268, 0.5124, 0.25], ["O", "12i", 0.1533, 0.7315, 0.5866]], "relaxed_in": "HSEsol", "starting_structure": "a measured one from the Crystallography Open Database", "before_relaxation": {"space_group": "P6_3/m", "cell": {"a": 8.17, "c": 7.737}, "sites": [["In", "4f", "1/3", "2/3", 0.0442], ["B", "2a", 0, 0, 0.25], ["P", "6h", 0.3506, 0.0417, 0.25], ["O", "6h", 0.0611, 0.188, 0.25], ["O", "6h", 0.1251, 0.5137, 0.25], ["O", "12i", 0.1539, 0.7338, 0.5866]]}}, "values": {"volume_Å3_per_atom": 12.5, "density_g_per_cm3": 3.88, "formation_energy_eV_per_atom": -2.294, "band_gap_eV": 6.19, "least_direct_gap_eV": 6.19, "magnetic_order": "none"}, "measured": ["Measured at an unlisted temperature: a = 8.170 Å and c = 7.737 Å (Zhang et al., Journal of Solid State Chemistry, 2010; COD 1563587). The relaxed volume is 0.6% larger. In the measured cell, the relaxed fractional coordinates put every atom within 0.03 Å of its measured place."], "notes_on_the_results": {"notes": ["Relaxed In₂BP₃O₁₂: space group P6_3/m, 36 atoms in the primitive cell, 12.50 Å³ per atom, 3.88 g/cm³", "Neighbours: In has 6 O (3 at 2.07 and 3 at 2.20 Å) [InO₆ octahedron, angles 74 to 98°]. B has 3 O at 1.35 Å. P has 4 O (2 at 1.50, 1 at 1.54 and 1 at 1.58 Å). O1 has 1 B at 1.35 Å and 1 P at 1.58 Å (B–O–P 136°). O2 has 1 P at 1.54 Å and 2 In at 2.20 Å. O3 has 1 P at 1.50 Å and 1 In at 2.07 Å (P–O–In 142°). The shortest In–In distance is 3.18 Å.", "Formation energy: −2.294 eV per atom, from tetragonal In (space group I4/mmm), α-rhombohedral B (space group R-3m), black P (space group Cmce; measured enthalpies usually start from red P or else from white P, which lies higher) and O₂ molecules.", "Magnetism: no moments.", "r²SCAN had relaxed the crystal to 12.63 Å³ per atom.", "Band gap (HSEsol): 6.19 eV, direct, at Γ. On this structure r²SCAN's gap is 5.09 eV, and direct."]}, "run_times": {"this_calculation": ["The learned potential PET-MAD, first guess at the structure, which DFT may not use (36 atoms): 11 s on 4 vCPUs (AMD EPYC).", "r²SCAN single point, 2 runs (36 atoms): 5 s (2×2×2 k-mesh) and 20 s (3×3×3 k-mesh, spin-polarised) on 4 vCPUs (AMD EPYC).", "r²SCAN single point, 2 runs (36 atoms, 5×5×5 k-mesh): 6 to 8 s each on 16 vCPUs (AMD EPYC).", "r²SCAN relaxation (36 atoms, 3×3×3 k-mesh, 6 steps): 10 s on 16 vCPUs (AMD EPYC).", "HSEsol relaxation (36 atoms, 2×2×2 k-mesh, 7 steps): 4.1 min on 16 vCPUs (AMD EPYC).", "r²SCAN single point with band energies (36 atoms, 3×3×3 k-mesh, bands at 48 k-points): 19 s on 16 vCPUs (AMD EPYC).", "r²SCAN single point with band energies (36 atoms, 3×3×3 k-mesh, bands at 3 k-points): 7 s on 4 vCPUs (AMD EPYC).", "HSEsol single point (36 atoms, 3×3×3 k-mesh): 1.8 min on 16 vCPUs (Intel Xeon).", "Together these used 1.8 vCPU-hours."]}}